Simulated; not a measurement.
{"formula": "YAg2", "space_group": "I4/mmm", "property": "relaxed structure and ground state", "method": {"name": "r²SCAN", "program": "VASP 6.6.1", "in_general": "The crystal is relaxed with density functional theory in VASP, a plane-wave PAW code, using r²SCAN, a meta-GGA functional, with spin. DFT starts from a learned potential's guess (PET-MAD or PET-OMat) where that lies near the starting structure, and from the starting structure too where the guess goes far. A few collinear magnetic orders are tried wherever a moment survives, and the relaxation keeps the starting symmetry unless such an order lowers it. All this is at 0 K, for perfectly ordered crystals, without zero-point energy, spin–orbit coupling, a Hubbard U or long-range dispersion forces. VASP gives the energies, forces and stresses, and our own optimiser moves the atoms and the cell, with the stress corrected for the finite cutoff."}, "structure": {"cell": {"a": 3.715, "c": 9.233}, "sites": [["Y", "2a", 0, 0, 0], ["Ag", "4e", 0, 0, 0.3291]], "relaxed_in": "r²SCAN", "starting_structure": "a calculated one from the Materials Project", "before_relaxation": {"space_group": "I4/mmm", "cell": {"a": 3.72, "c": 9.217}, "sites": [["Y", "2a", 0, 0, 0], ["Ag", "4e", 0, 0, 0.3293]]}}, "values": {"volume_Å3_per_atom": 21.24, "density_g_per_cm3": 7.94, "formation_energy_eV_per_atom": -0.316, "cohesive_energy_eV_per_atom": 3.61, "band_gap_eV": 0.0, "magnetic_order": "none"}, "notes_on_the_results": {"notes": ["Relaxed YAg₂: space group I4/mmm, 3 atoms in the primitive cell, 21.24 Å³ per atom, 7.94 g/cm³", "Neighbours: Y has 10 Ag (2 at 3.04 and 8 at 3.06 Å). Ag has 5 Ag (4 at 3.01 and 1 at 3.16 Å) and 5 Y (1 at 3.04 and 4 at 3.06 Å). The shortest Y–Y distance is 3.71 Å.", "Formation energy: −0.316 eV per atom, from hcp Y (space group P6_3/mmc, ferromagnetic in r²SCAN, unlike the real metal; the moments lower it by about 40 meV per atom) and fcc Ag (space group Fm-3m).", "Cohesive energy: 3.61 eV per atom, from free atoms. The elements' own are Y 4.13, Ag 2.87.", "Magnetism: no moments. No lower state came from starting with parallel spins.", "Band gap (r²SCAN): none, so it is a metal. The density of states at the Fermi level, averaged over about 0.1 eV, is 0.38 per eV per atom."]}, "run_times": {"this_calculation": ["VASP, r²SCAN single point, 3 runs (3 atoms, light settings): from 38 s (75 k-points, spin-polarised) to 69 s (400 k-points, spin-polarised) on 4 vCPUs (AMD EPYC), summing to 2.4 min.", "The learned potential PET-OMat, finite-difference Hessian to precondition DFT's relaxation, 2 runs (3 atoms): 9 to 11 s each on 4 vCPUs (AMD EPYC).", "VASP, r²SCAN relaxation (3 atoms, 288 k-points, 3 steps): 1.9 min on 4 vCPUs (AMD EPYC).", "VASP, r²SCAN relaxation (3 atoms, 1,600 k-points, 3 steps): 2.3 min on 16 vCPUs (Intel Xeon).", "VASP, r²SCAN single point with band energies (3 atoms, 864 k-points, bands at 153 k-points): 2.6 min on 4 vCPUs (AMD EPYC).", "Together these used 66 vCPU-minutes."]}}